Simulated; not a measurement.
{"film": "amorphous Ga–Zn oxide (Ga:Zn = 2:1)", "defect": "an oxygen vacancy", "method": "Plane-wave PAW DFT in VASP 6.6.1, with the potentials In_d, Ga_d_GW, Zn, O and H, at 450 eV, in a periodic amorphous cell of about 72 metal atoms, made self-consistent at the one k-point (¼, ¼, ¼). Each run begins with a rough one in PBEsol, which in a charged cell gives a BRMIX warning, as it starts from neutral atoms. Every run is a single point at a structure that r²SCAN relaxed in our DFT code, in a cell that a learned potential had quenched. A defect's structure is a minimum from a search about one site. It needn't be the lowest there, nor its charge the stable one. The cell has one defect for about 100 O, and a uniform background cancels any charge. Its O are matched to the perfect film's by the least movement, which also names any vacant site, and a distance from the defect is from the nearest of that site and its H. r²SCAN and LAK are meta-GGAs, and HSE06 is a screened hybrid. A quadrupole coupling, as NMR sees it, is C_Q = eQV_zz/h, where V_zz is the largest principal value in size of the electric field gradient at the nucleus, with the atoms at rest and no spin. η is that tensor's asymmetry, from 0 to 1, and near 1 the sign of C_Q means little. Q is 2.85783 for ²H, −25.58 for ¹⁷O, 772 for ¹¹⁵In, 107 for ⁷¹Ga and 122 for ⁶⁷Zn, in mb (Pyykkö, Mol. Phys. 116, 1328, 2018), the last good to 8%. The cores are frozen, so their polarisation is left out. The atoms described are any H, any hydroxyl's O, the nearest metal to any H on metal and, where electrons are trapped, the nearby metal or pair of metals whose spheres gain most s electrons in r²SCAN. Beside an H, those must also match the metals that hold the electrons in our DFT code. If that leaves no O or no metal, the most changed one is added, which is that within 4 Å whose 1s level the defect moves most, up or down. In, Ga and Zn count as bonded to O within 2.65, 2.35 and 2.5 Å, and to H within 2.45, 2.2 and 2.25, and H to O within 1.3.", "film's_making": "The film is modelled by 8 cubic, periodic and stoichiometric cells of 168 atoms, with no surface and no hydrogen of their own. A learned potential cooled each from a melt, at 10 K/ps from 1,900 to 700 K, at no pressure. r²SCAN relaxed the cells to zero pressure, though a cube keeps a shear stress of about 1 GPa, and aged them: it put a vacancy (neutral, and +2) or a proton at each O, or a hydride beside each metal atom, relaxed, undid that and relaxed again, and kept any form that was over 0.04 eV lower with no O–O or metal–metal bond. A wider search can still find lower ones. A sputtered or ALD film isn't made so, and its structure may differ.", "known_errors": "Against PySCF's r²SCAN with all electrons in 11 small molecules, the gradients at In, Ga and Zn were on average 10 to 12% too small with the usual potentials, and 2 to 4% with semicore ones, which free the next s and p shells. With either they were about 4% too small at O, and 3% too large at H. In four cells of amorphous InGaZnO₄, semicore potentials raised In's by 10%, Ga's by 9% and Zn's by 4%. No value here is corrected for that. In five defects' cells with the usual potentials, a cutoff of 600 eV or four k-points moved an element's in r²SCAN by under 1% on average. No larger cell was tried, and no second code has repeated a film.", "lab_check": "Against seven measured couplings of Zn, Ga and O in crystalline oxides and hydroxides, r²SCAN's median miss was 20%, which misses our bar of 15%, LAK's 20% and HSE06's 18%. r²SCAN's were 20 to 26% too small at three Ga, 43% at the one Zn, and up to 17% too large at three O. With semicore potentials, which we tried afterwards, its median miss was 18%. We found none at In or H, or in a film.", "series": "Quadrupole couplings: oxygen vacancies in amorphous Ga–Zn oxide (Ga:Zn = 2:1)", "cell": {"name": "cell 6, site 79", "atoms_with_no_defect": "Ga48 Zn24 O96", "side_Å": 12.84, "film's_density_g/cm³": 5.08}, "charge": "+2", "metals_about_the_vacant_site_in_the_perfect_film": "Ga3", "atoms_within_4_Å_of_the_defect_or_described_below,_by_their_numbers_in_this_cell,_xyz_in_Å": "the vacant site: 0.00 0.00 0.00; O 128: 0.55 -0.34 1.36; O 157: 1.00 0.85 -1.17; Ga 40: 1.64 -0.82 -0.38; Ga 24: -0.50 1.74 -0.55; Ga 35: -1.27 -0.28 1.60; O 136: -1.97 0.74 0.14; O 101: 0.04 2.79 0.90; O 120: -1.58 -2.01 -1.86; Ga 20: 1.78 0.49 2.60; O 121: 3.02 -0.64 0.80; O 135: -2.28 -1.78 1.37; O 90: 1.61 -2.62 -0.88; Zn 49: -2.81 -1.98 -0.45; O 160: -1.59 1.00 2.95; O 105: 2.69 -0.72 -2.14; O 79: -1.11 2.86 -1.82; Ga 32: 2.26 0.96 -2.66; Ga 38: -1.18 2.76 2.28; Zn 68: -1.75 -0.91 -3.46", "about_this_form": ["A wider search in r²SCAN has since found a lower form at this site and charge.", "The film doesn't go back once this defect is undone, so its changes include a lasting rearrangement."], "nuclei": [{"nucleus": "¹⁷O of atom 128", "is": "the most changed O within 4 Å", "neighbours_(and_how_many_O_each_metal_has)": "Ga at 1.83 Å (4 O), Ga at 1.93 Å (4 O), Ga at 2.11 Å (5 O)", "from_the_defect_Å": 1.51, "in_the_perfect_film": "Ga at 1.82 Å (4 O), Ga at 1.88 Å (4 O), Zn at 1.99 Å (4 O)", "moved_from_there_Å": 1.29, "in_the_perfect_film_in_r²SCAN": {"C_Q_MHz": 5.51, "η": 0.27}, "C_Q_MHz": {"r²SCAN": 5.51, "LAK": 5.18, "HSE06": 5.69}, "η": {"r²SCAN": 0.35, "LAK": 0.38, "HSE06": 0.37}}, {"nucleus": "⁶⁷Zn of atom 49", "is": "the most changed metal within 4 Å", "neighbours": "O at 1.87, 1.89 and 1.91 Å; nearest metal Ga at 2.91 Å", "from_the_defect_Å": 3.47, "in_the_perfect_film": "O at 1.93, 1.98, 1.99 and 2.02 Å; nearest metal Ga at 3.16 Å", "moved_from_there_Å": 0.59, "in_the_perfect_film_in_r²SCAN": {"C_Q_MHz": 12.1, "η": 0.39}, "C_Q_MHz": {"r²SCAN": 53.4, "LAK": 54.1, "HSE06": 53.9}, "η": {"r²SCAN": 0.22, "LAK": 0.22, "HSE06": 0.25}}], "other_atoms_within_4_Å": {"columns": "the atom (and its neighbours), its distance from the defect in Å, C_Q in MHz in the perfect film in r²SCAN, the same here in r²SCAN, LAK and HSE06, and η here in r²SCAN", "rows": ["O 157 (Ga3, was Ga2Zn) 1.76 4.33 5.29 4.88 5.56 0.39", "Ga 40 (5 O, was 4 O) 1.87 19.5 19.3 19.5 19.8 0.23", "Ga 24 (4 O) 1.89 -14.9 12.4 12.3 12.8 0.51", "Ga 35 (4 O) 2.06 -21.5 -18.6 -18.7 -19.4 0.98", "O 136 (Ga3, was Ga2Zn) 2.11 4.98 4.54 4.31 4.64 0.78", "O 101 (Ga3) 2.93 5.86 5.99 5.64 6.18 0.11", "O 120 (GaZn2) 3.16 5.09 5.43 5.11 5.59 0.15", "Ga 20 (4 O) 3.19 29.9 19.2 19.2 20.0 0.42", "O 121 (Ga2Zn) 3.19 3.60 4.31 4.09 4.45 0.34", "O 135 (Ga2Zn) 3.20 5.30 5.36 4.99 5.52 0.53", "O 90 (Ga2Zn) 3.20 5.27 -5.46 -5.19 -5.60 0.92", "O 160 (Ga4, was Ga3) 3.50 5.14 3.60 3.50 3.68 0.63", "O 105 (Ga3) 3.51 5.56 -4.88 -4.58 -5.05 0.97", "O 79 (Ga2Zn) 3.57 4.34 5.07 4.69 5.26 0.31", "Ga 32 (4 O) 3.62 18.6 36.1 36.1 37.2 0.54", "Ga 38 (4 O) 3.77 6.7 -10.7 -10.8 -11.1 0.24", "Zn 68 (4 O) 3.98 -15.9 -12.5 -12.5 -12.7 0.33"]}, "run_times": ["r²SCAN ground state, with core levels and field gradients, in VASP, 2 runs (167 to 168 atoms): 390 to 411 s each on 16 vCPUs (AMD EPYC, Intel Xeon).", "LAK ground state, with core levels and field gradients, in VASP (167 atoms): 413 s on 16 vCPUs (AMD EPYC).", "HSE06 ground state, with core levels and field gradients, in VASP (167 atoms): 3,290 s on 16 vCPUs (AMD EPYC)."]}